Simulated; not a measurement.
{"formula": "CaGa2Se2S2", "space_group": "Cccm", "property": "band gap", "method": {"name": "HSE06, without phonons or spin–orbit coupling, but for the values that name the coupling", "program": "dft", "known_error": "In our tests on 150 semiconductors to which it gave 1 to 4 eV, HSE06 missed the measured gap by 0.3 eV on average, and was up to about 1 eV too narrow in ionic ones."}, "notes": ["Coordinates of k are in the reciprocal axes of the conventional cell."], "structure": {"cell": {"a": 6.151, "b": 10.513, "c": 10.366}, "sites": [["Ca", "4a", 0, 0, 0.25], ["Ga", "8l", 0.0088, 0.2627, 0], ["Se", "8l", 0.2326, 0.9226, 0], ["S", "8k", 0.25, 0.25, 0.168]], "relaxed_in": "r²SCAN", "starting_structure": "a calculated one, made by putting other elements into a structure from the Materials Project or the Crystallography Open Database and relaxing it with the learned potential PET-OMat"}, "values": {"band_gap_eV": 3.15, "gap_type": "indirect", "valence_top_at": "zone-boundary point k = (0, 0, 0.5)", "conduction_bottom_at": "zone-boundary point k = (0, 1, 0)", "least_direct_gap_eV": 3.44, "least_direct_gap_at": "zone-boundary point k = (0, 1, 0)", "band_gap_with_spin_orbit_eV": 3.14}, "ground_state": {"method": "r²SCAN", "program": "dft", "energy_above_hull_meV_per_atom": 27, "band_gap_eV": 2.51, "magnetic_order": "none"}, "notes_on_the_results": {"notes": ["The gap with spin–orbit coupling is HSE06's, less the 0.01 eV that the coupling takes from the gap in r²SCAN on this structure."]}, "run_times": {"this_property": ["HSE06 single point with band energies (14 atoms, 32 k-points, bands at 4 k-points): 29 s on 16 vCPUs (AMD EPYC).", "r²SCAN+SOC single point with band energies (14 atoms, 32 k-points, with a search for the band edges over many further k-points): 16 s on 16 vCPUs (AMD EPYC).", "Together these used 12 vCPU-minutes.", "Of these, the runs added for a study of the band edges with spin–orbit coupling (methods run: r²SCAN+SOC) used 4.3 vCPU-minutes.", "A calculation may also rest on runs that weren't added for it."]}}